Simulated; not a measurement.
{"formula": "SrBiMn2O6", "space_group": "Cm", "property": "plasma frequency and Fermi velocity", "method": {"name": "r²SCAN+U (U = 1.7 eV on Mn)", "program": "The DFT code and BoltzTraP2 26.3.1", "known_error": "In our tests on 28 metals, its plasma frequencies missed the measured ones by 13% in the median and were mostly too high, most of all in the magnets Fe and FeSn, at 1.7 and 2.6 times the measured."}, "notes": ["BoltzTraP2 interpolated the bands from 1305 irreducible k-points. The sums over the Fermi surface are at 300 K, without spin–orbit coupling. The plasma frequency is Drude's, unscreened. All electrons are taken to have one mean free path λ, which isn't calculated. Correlations that make electrons heavier are left out.", "These figures depend on the U, and this method can leave a real Mott insulator metallic.", "These are the figures of the magnetic order that is given, and can change much with that order.", "The remaining notes are on the crystal's structure and ground state.", "r²SCAN+U can choose the wrong magnetic order, or give one to a crystal that really has none."], "caution": "The crystal's structure or ground state is in some doubt; see the notes after the results.", "values": {"plasma_frequency_eV": 3.15, "rms_fermi_velocity_1e5_m_per_s": 6.37, "resistivity_times_mean_free_path_1e-16_ohm_m2": 31.9, "lowest_plasma_frequency_eV": 3.0, "highest_plasma_frequency_eV": 3.39, "resistivity_times_mean_free_path_along_best_axis_1e-16_ohm_m2": 30.6, "resistivity_times_mean_free_path_along_worst_axis_1e-16_ohm_m2": 32.8, "spin_polarisation_of_current_percent": 100}, "structure": {"cell": {"a": 7.772, "b": 7.717, "c": 5.488, "beta": 134.58}, "sites": [["Sr", "2a", 0, 0, 0], ["Bi", "2a", 0.4357, 0, 0.9473], ["Mn", "4b", 0.0086, 0.2541, 0.5051], ["O", "2a", 0.0192, 0, 0.5377], ["O", "2a", 0.542, 0, 0.5016], ["O", "4b", 0.2732, 0.2174, 0.5254], ["O", "4b", 0.2748, 0.2388, 0.0106]], "relaxed_in": "r²SCAN+U (U = 1.7 eV on Mn)", "starting_structure": "a calculated one from the Alexandria database"}, "ground_state": {"method": "r²SCAN+U", "program": "dft", "energy_above_hull_meV_per_atom": 10, "magnetic_order": "ferromagnetic"}, "notes_on_the_results": {"notes": ["The plasma frequency is 3.39 eV at 3° from the normal to the ab plane, 3.05 along b and 3.00 at 3° from a, with a root mean square of 3.15.", "The resistivity times λ is 30.6 × 10⁻¹⁶ Ω m² at 6° from the normal to the ab plane, 32.5 along b and 32.8 at 6° from a, with a harmonic mean of 31.9.", "The mean plasma frequency is 3.15 eV for the majority spin and 0.00 eV for the minority spin, which add in squares. In these sums the two spins have 0.11 and 0.00 states per eV and atom. With one relaxation time, the current's spin polarisation is 100%, in favour of the majority spin.", "The remaining notes are on the crystal's structure and ground state.", "The crystal comes out as a metal with its U, which suits insulators: a U favours moments, and an order of charges or orbitals that would open a gap can be missed."]}, "run_times": {"this_property": ["r²SCAN+U single point with band energies, 6 runs (10 atoms, 810 k-points, spin-polarised): from 32 s (bands at 653 k-points) to 1.7 min (bands at 320 k-points) on 16 vCPUs, summing to 6.2 min.", "BoltzTraP2, band interpolation and Boltzmann transport, 3 runs (10 atoms, 2 bands): from 6 s (168 irreducible k-points) to 13 s (1,305 irreducible k-points) on 4 vCPUs (AMD EPYC), summing to 25 s.", "Together these used 1.7 vCPU-hours."]}}